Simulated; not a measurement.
{"formula": "HfTa4Mo", "space_group": "C2/m", "property": "Bader charges", "method": {"name": "r²SCAN, with Bader's analysis of the density", "program": "our DFT code", "known_error": "In our tests on over 100 crystals, our DFT code's and VASP's mean charges of an element differed by 0.01 e in the median, and by about 0.3 e at most, in perchlorates, where our DFT code's match a calculation with all the electrons."}, "notes": ["Sites are numbered by element in the order of the structure's list, and are given only where an element's atoms differ by 0.05 e or more.", "A Bader charge is not an oxidation state: in a salt it's usually smaller, and in an alloy it also counts how the atoms share the space.", "Our own script averages the atoms' charges, and gives any maximum of the density on a bond between two like atoms of a non-metal or metalloid to those atoms.", "Electrons between the atoms, as in an electride, count as an atom's unless the density has a maximum there.", "The values leave out spin–orbit coupling."], "structure": {"cell": {"a": 10.373, "b": 3.258, "c": 6.84, "beta": 109.03}, "sites": [["Hf", "2a", 0, 0, 0], ["Ta", "4i", 0.3279, 0, 0.1796], ["Ta", "4i", 0.3417, 0, 0.6504], ["Mo", "2c", 0, 0, 0.5]], "relaxed_in": "r²SCAN", "starting_structure": "a calculated one from the Alexandria database"}, "values": {"mean_charges_e": {"Hf": 0.87, "Ta": -0.05, "Mo": -0.68}, "charges_of_unlike_sites_e": {"Ta1": -0.08, "Ta2": -0.01}, "mean_basin_volumes_Å3": {"Hf": 15.6, "Ta": 18.8, "Mo": 18.7}}, "ground_state": {"method": "r²SCAN", "program": "our DFT code", "energy_above_hull_meV_per_atom": 92, "magnetic_order": "none"}, "run_times": {"this_property": ["Our DFT code, r²SCAN single point with Bader charges (6 atoms, 972 k-points): 19 s on 16 vCPUs (AMD EPYC)."]}}